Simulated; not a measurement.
{"material": "amorphous Tb₀.₆P₀.₄O₁.₉ on Ge₇Sn", "family": "amorphous insulators on silicon, germanium and other cubic channels", "design": {"channel": "Ge7Sn", "host": "Tb", "guest": "P", "share": 0.4, "nitrogen": 0}, "what": "one cell of amorphous Tb₀.₆P₀.₄O₁.₉", "formula": "Tb22O68P14", "method": "Quenched from the melt with the learned potential PET-MAD, which also gave the vibrations, and relaxed with its cell in r²SCAN (our DFT code). The gap with vibrations is from one snapshot, so its difference from the gap at rest is noisy. A gap is at Γ. It passes over one filled level for every 20 anions, and up to as many empty ones that are spread over fewer than ten atoms. The optical permittivity is from r²SCAN in VASP.", "check_against_measurements": {"summary": "This method failed its check, against internal photoemission from one group on 12 channels and photoemission from seven groups on silicon. Between channels, a change in the insulator's conduction edge over the channel's valence edge was 0.68 eV off (root mean square), where 0.5 was allowed and predicting no change gives 0.70. A change of insulator was 0.69 eV off for electrons, against 0.64, and 0.87 for holes, against 0.92. Without silica, both were about twice as far off as predicting no change. Against internal photoemission, the conduction edges of insulators other than silica lay 0.5 eV too low on silicon, on average, and 0.5 eV too high on germanium. Barriers for holes were 0.7 eV too high on average, and Al₂O₃'s and HfO₂'s on silicon 0.9 to 2.3 eV too high. Nine of the alloy channels weren't compared, SiGe among them. The channel's gap, which the barrier for electrons subtracts, is unchecked, as are the density, the permittivity and the bonds.", "properties": {}}, "known_limit": "Where our DFT code holds a lanthanide's 4f shell in the core, it uses pslibrary's PAW files with an added f projector. That projector was set by agreement with VASP, so a repeat in VASP isn't wholly independent.", "caveats": ["The learned potential treated Tb as Y. DFT has Tb with its 4f shell in the core, so the edges leave out any 4f levels.", "By our own rule, a cell is partly crystallised if its cations' strongest Bragg peak is over half a perfect crystal's. Glassy ones have 0.15 to 0.4 of it, and some lie between.", "The hybrid's gaps of these glasses can miss those of real films by about 2 eV either way. Silica's is 9.9 eV against a measured 8.9 (Afanas'ev and Stesmans, 2000)."], "quench_ps": 13.8, "partly_crystallised": false, "density_g_cm3": 5.618, "optical_permittivity_zz": 3.062, "gap_ev": {"r2scan": 4.639, "hse06": 5.686, "dielectric_dependent_pbe0": 7.139, "dielectric_dependent_pbe0_with_vibrations": 6.72}, "cations": {"P": {"anions_around": 4.0, "median_bond_angstrom": 1.533}, "Tb": {"anions_around": 7.0, "median_bond_angstrom": 2.368}}, "largest_force_left_ev_angstrom": 0.047, "structure_from_learned_potential": {"lattice_angstrom": [[11.446, 0.0, 0.0], [0.0, 11.446, 0.0], [0.0, 0.0, 11.446]], "sites_fractional": [["O", 0.528, 0.094, 0.0948], ["P", 0.2242, 0.5134, 0.2145], ["Tb", 0.448, 0.281, 0.2029], ["P", 0.9589, 0.9268, 0.2083], ["O", 0.2225, 0.3969, 0.7552], ["O", 0.8973, 0.6237, 0.0963], ["O", 0.2052, 0.0035, 0.731], ["P", 0.4083, 0.6601, 0.8567], ["P", 0.1204, 0.9475, 0.8183], ["Tb", 0.9822, 0.3407, 0.3764], ["O", 0.4712, 0.0203, 0.6152], ["O", 0.7869, 0.3276, 0.315], ["Tb", 0.6405, 0.3343, 0.4536], ["Tb", 0.1739, 0.0689, 0.0626], ["O", 0.1314, 0.6838, 0.4305], ["O", 0.5015, 0.4264, 0.5536], ["O", 0.6725, 0.9688, 0.6506], ["O", 0.9628, 0.4554, 0.8556], ["Tb", 0.8261, 0.5316, 0.7439], ["O", 0.6199, 0.0057, 0.4443], ["Tb", 0.6451, 0.0432, 0.2563], ["P", 0.8944, 0.1962, 0.6328], ["O", 0.6614, 0.6842, 0.9699], ["O", 0.9719, 0.232, 0.9735], ["O", 0.8282, 0.2224, 0.7433], ["Tb", 0.7242, 0.7668, 0.1193], ["O", 0.0269, 0.2034, 0.6516], ["Tb", 0.3406, 0.3698, 0.9302], ["O", 0.0372, 0.0456, 0.8612], ["Tb", 0.1199, 0.5496, 0.8044], ["O", 0.2388, 0.6405, 0.175], ["O", 0.8521, 0.8513, 0.5948], ["Tb", 0.1535, 0.0768, 0.5523], ["O", 0.4733, 0.6866, 0.7425], ["O", 0.8734, 0.0592, 0.6049], ["O", 0.6698, 0.1455, 0.9239], ["O", 0.5755, 0.2018, 0.318], ["P", 0.2471, 0.1824, 0.3403], ["O", 0.4992, 0.346, 0.036], ["O", 0.6999, 0.4393, 0.861], ["O", 0.9513, 0.2884, 0.1949], ["O", 0.8176, 0.9483, 0.7967], ["Tb", 0.3339, 0.3624, 0.6031], ["O", 0.2562, 0.5181, 0.3526], ["O", 0.8647, 0.2595, 0.5204], ["O", 0.1223, 0.212, 0.3887], ["P", 0.8086, 0.9515, 0.6656], ["O", 0.255, 0.1819, 0.205], ["O", 0.6676, 0.592, 0.1929], ["P", 0.5896, 0.0527, 0.9818], ["O", 0.5696, 0.7602, 0.4797], ["O", 0.027, 0.9535, 0.3167], ["Tb", 0.2103, 0.8631, 0.3429], ["O", 0.4366, 0.761, 0.9427], ["O", 0.0978, 0.4698, 0.2118], ["O", 0.2677, 0.058, 0.3866], ["O", 0.9858, 0.0129, 0.1083], ["O", 0.8829, 0.8149, 0.9964], ["O", 0.2377, 0.9156, 0.1546], ["P", 0.174, 0.5597, 0.4574], ["O", 0.546, 0.4329, 0.2812], ["O", 0.2814, 0.186, 0.6228], ["O", 0.7764, 0.1602, 0.161], ["O", 0.5953, 0.8349, 0.2668], ["O", 0.9953, 0.6109, 0.6761], ["Tb", 0.9841, 0.4222, 0.0437], ["Tb", 0.3723, 0.1067, 0.7688], ["Tb", 0.5882, 0.5963, 0.5918], ["Tb", 0.8631, 0.0825, 0.9584], ["O", 0.4958, 0.6433, 0.3131], ["O", 0.2744, 0.6625, 0.8493], ["P", 0.5885, 0.0474, 0.5644], ["Tb", 0.6223, 0.489, 0.0161], ["O", 0.7775, 0.3748, 0.0978], ["P", 0.9665, 0.7282, 0.0517], ["O", 0.7079, 0.6809, 0.7149], ["P", 0.5996, 0.5521, 0.3001], ["O", 0.0607, 0.8429, 0.7656], ["O", 0.6249, 0.1758, 0.586], ["O", 0.3136, 0.433, 0.1598], ["P", 0.8149, 0.2855, 0.1892], ["O", 0.256, 0.1805, 0.9208], ["O", 0.396, 0.8284, 0.36], ["Tb", 0.2572, 0.7713, 0.0358], ["O", 0.6739, 0.9503, 0.0221], ["O", 0.8272, 0.9139, 0.2253], ["O", 0.717, 0.4321, 0.6232], ["O", 0.0756, 0.6928, 0.9851], ["O", 0.3336, 0.2736, 0.3837], ["O", 0.0696, 0.477, 0.4642], ["Tb", 0.0261, 0.7703, 0.5887], ["O", 0.672, 0.5468, 0.4109], ["O", 0.4471, 0.2841, 0.7758], ["O", 0.4466, 0.541, 0.9065], ["Tb", 0.0949, 0.2635, 0.8359], ["Tb", 0.6385, 0.3009, 0.7587], ["P", 0.5163, 0.7769, 0.3608], ["O", 0.2498, 0.5497, 0.5649], ["O", 0.1444, 0.8967, 0.5178], ["O", 0.1944, 0.9185, 0.9276], ["O", 0.1559, 0.4132, 0.9669], ["O", 0.011, 0.7995, 0.1688], ["O", 0.5069, 0.0039, 0.8881], ["Tb", 0.6273, 0.8002, 0.8328]]}, "structure_after_r2scan": {"lattice_angstrom": [[11.759, 0.18, 0.329], [0.18, 11.128, -0.036], [0.329, -0.036, 11.347]], "sites_fractional": [["O", 0.5394, 0.0954, 0.1077], ["P", 0.2233, 0.5369, 0.2025], ["Tb", 0.453, 0.2766, 0.2047], ["P", 0.9563, 0.9151, 0.2257], ["O", 0.2298, 0.4094, 0.7712], ["O", 0.89, 0.6273, 0.0953], ["O", 0.2638, 0.9132, 0.8162], ["P", 0.4015, 0.6535, 0.8694], ["P", 0.1331, 0.9208, 0.8073], ["Tb", 0.9751, 0.348, 0.3656], ["O", 0.4895, 0.0131, 0.6189], ["O", 0.7879, 0.3282, 0.3026], ["Tb", 0.6439, 0.3336, 0.4613], ["Tb", 0.1419, 0.1244, 0.0683], ["O", 0.1327, 0.6858, 0.4237], ["O", 0.4943, 0.4307, 0.5481], ["O", 0.6861, 0.9865, 0.6767], ["O", 0.9885, 0.4504, 0.8455], ["Tb", 0.8224, 0.5248, 0.7413], ["O", 0.657, 0.0084, 0.4601], ["Tb", 0.6545, 0.0422, 0.2667], ["P", 0.8884, 0.2204, 0.6235], ["O", 0.649, 0.685, 0.9777], ["O", 0.9934, 0.1757, 0.9514], ["O", 0.8233, 0.2515, 0.7365], ["Tb", 0.7243, 0.7652, 0.1207], ["O", 0.0159, 0.2384, 0.6292], ["Tb", 0.3314, 0.363, 0.9368], ["O", 0.0916, 0.0317, 0.7412], ["Tb", 0.1175, 0.5756, 0.7728], ["O", 0.2353, 0.6718, 0.1756], ["O", 0.8512, 0.8644, 0.5863], ["Tb", 0.1416, 0.0847, 0.5513], ["O", 0.4664, 0.6863, 0.7519], ["O", 0.8763, 0.078, 0.5979], ["O", 0.679, 0.1422, 0.927], ["O", 0.5708, 0.2011, 0.3307], ["P", 0.2437, 0.192, 0.3399], ["O", 0.5002, 0.3314, 0.0271], ["O", 0.7039, 0.4407, 0.8723], ["O", 0.9574, 0.2823, 0.1792], ["O", 0.8516, 0.9617, 0.792], ["Tb", 0.3386, 0.3531, 0.6125], ["O", 0.2557, 0.5208, 0.3394], ["O", 0.8514, 0.2775, 0.5093], ["O", 0.1143, 0.2155, 0.3775], ["P", 0.8202, 0.9674, 0.6668], ["O", 0.2651, 0.2036, 0.2055], ["O", 0.6776, 0.59, 0.1959], ["P", 0.5984, 0.0532, 0.9891], ["O", 0.5599, 0.7651, 0.4847], ["O", 0.0153, 0.9171, 0.3394], ["Tb", 0.2158, 0.8652, 0.3311], ["O", 0.4211, 0.759, 0.9543], ["O", 0.1001, 0.4962, 0.1985], ["O", 0.2643, 0.063, 0.3813], ["O", 0.98, 0.0191, 0.1431], ["O", 0.8843, 0.8211, 0.9956], ["O", 0.219, 0.9445, 0.1472], ["P", 0.1711, 0.5567, 0.4492], ["O", 0.5488, 0.4346, 0.2659], ["O", 0.2589, 0.1769, 0.6533], ["O", 0.7829, 0.1547, 0.155], ["O", 0.5957, 0.841, 0.2722], ["O", 0.9806, 0.6125, 0.6565], ["Tb", 0.9902, 0.4347, 0.0376], ["Tb", 0.3721, 0.0843, 0.7775], ["Tb", 0.5832, 0.5976, 0.6001], ["Tb", 0.8732, 0.0422, 0.9737], ["O", 0.4991, 0.6466, 0.3146], ["O", 0.2729, 0.6456, 0.864], ["P", 0.606, 0.0501, 0.5778], ["Tb", 0.6119, 0.4881, 0.0265], ["O", 0.7919, 0.372, 0.0832], ["P", 0.9644, 0.7277, 0.0475], ["O", 0.703, 0.6811, 0.7199], ["P", 0.6011, 0.551, 0.2996], ["O", 0.0928, 0.804, 0.751], ["O", 0.6255, 0.1842, 0.5994], ["O", 0.313, 0.458, 0.136], ["P", 0.823, 0.2822, 0.177], ["O", 0.2576, 0.1628, 0.9152], ["O", 0.3966, 0.8382, 0.3624], ["Tb", 0.2309, 0.8055, 0.0187], ["O", 0.679, 0.9443, 0.0237], ["O", 0.8275, 0.8984, 0.2382], ["O", 0.6998, 0.4365, 0.6321], ["O", 0.0672, 0.676, 0.9755], ["O", 0.3186, 0.2796, 0.4004], ["O", 0.0695, 0.4757, 0.4518], ["Tb", 0.0216, 0.7792, 0.5697], ["O", 0.6654, 0.5411, 0.411], ["O", 0.4412, 0.2742, 0.7737], ["O", 0.4506, 0.533, 0.9115], ["Tb", 0.1062, 0.2587, 0.8147], ["Tb", 0.63, 0.296, 0.7835], ["P", 0.5134, 0.7826, 0.3656], ["O", 0.2342, 0.5404, 0.5613], ["O", 0.1558, 0.9003, 0.5192], ["O", 0.0874, 0.9327, 0.9383], ["O", 0.1473, 0.3428, 0.9982], ["O", 0.0146, 0.7947, 0.1586], ["O", 0.517, 0.0048, 0.8999], ["Tb", 0.6064, 0.7997, 0.8409]]}, "run_times": ["r²SCAN and HSE06 on the channel's crystal in our DFT code (8 atoms): 55 s on 16 vCPUs (Intel Xeon).", "melt, quench and vibrations of the glass with PET-MAD, 6 runs (104 atoms): 1,727 to 1,852 s each on 4 vCPUs (AMD EPYC).", "r²SCAN relaxation of the glass in our DFT code, 6 runs (104 atoms): 229 to 888 s each on 16 vCPUs (AMD EPYC, Intel Xeon).", "levels of the glass in our DFT code, once with HSE06 and twice with dielectric-dependent PBE0, 6 runs (104 atoms): 313 to 579 s each on 16 vCPUs (Intel Xeon).", "melt and quench of the insulator on the channel with PET-MAD, 10 runs (237 atoms): 518 to 1,222 s each on 16 vCPUs (AMD EPYC, Intel Xeon).", "r²SCAN relaxation of the stack in our DFT code, 10 runs (237 atoms): 330 to 985 s each on 16 vCPUs (AMD EPYC, Intel Xeon)."]}